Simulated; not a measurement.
{"formula": "Fe3V2Sb(PO4)6", "space_group": "R3", "property": "orbital make-up of the electronic states", "method": {"name": "r²SCAN+U (U = 2.5 eV on Fe and 1 eV on V), with Löwdin's projections of the states", "program": "our DFT code", "known_error": "In our tests on eleven compounds of Cr to Ni, VASP's U, which acts on other orbitals than our DFT code's, gave the d states 1 to 9 points more of the valence edge, in one made the lowest empty state another band's, and moved the d states' centre up by up to 0.4 eV and the anion's p down by up to 0.6 in the five where those were compared, while another choice of orbitals often changes a share by 10 to 60% of itself."}, "notes": ["Our DFT code projects the states on free atoms' orbitals, made orthogonal by Löwdin's method, and our own script averages over energy, so counts and shares are approximate.", "A shell's centre is the mean energy of the middle 80% of its filled states, over all its element's atoms, and its marks are the means around their 10% and 90% points. Its count includes its share of the bonds, so a formally empty shell has one too.", "Energies are from the valence-band top, and states are counted down to −12 eV, or −17 for Sb 5s. A shell may have gaps between its marks, so its centre is a mean and needn't be a level. Weight in a distant band can pull a mark far out, and the centre too.", "The U lowers the filled states of the shell that it acts on and raises the empty ones, so these figures depend on its size.", "The shares of the highest filled and the lowest empty state are means over any states that are degenerate with them. Those within 0.3 eV can differ, since a flatter band nearby can outweigh that state.", "The rest of the states lies in shells that aren't named, such as most elements' outer s, or in no orbital, as between the atoms. Most metals' empty p shells aren't projected on, so their neighbours' counts and shares take in part of that weight.", "These states are calculated without spin–orbit coupling, which would split Sb 5p.", "The remaining notes are on the crystal's structure and ground state.", "In our tests on oxides, the gap in r²SCAN with a U missed measured ones by 0.5 eV on average, and was about as often too wide as too narrow.", "r²SCAN+U can choose the wrong magnetic order, or give one to a crystal that really has none."], "caution": "Some of these results are doubtful; see the notes after them.", "structure": {"cell": {"a": 8.585, "c": 20.775}, "sites": [["Fe", "3a", 0, 0, 0], ["Fe", "3a", 0, 0, 0.2112], ["Fe", "3a", 0, 0, 0.4983], ["V", "3a", 0, 0, 0.3554], ["V", "3a", 0, 0, 0.8601], ["Sb", "3a", 0, 0, 0.7119], ["P", "9b", 0.0025, 0.2938, 0.1046], ["P", "9b", 0.0387, 0.6696, 0.2706], ["O", "9b", 0.0157, 0.1781, 0.7778], ["O", "9b", 0.0173, 0.8349, 0.2802], ["O", "9b", 0.1359, 0.4662, 0.8326], ["O", "9b", 0.1367, 0.6662, 0.3337], ["O", "9b", 0.1412, 0.4645, 0.7107], ["O", "9b", 0.1455, 0.678, 0.2122], ["O", "9b", 0.1645, 0.4844, 0.0977], ["O", "9b", 0.1675, 0.6871, 0.599]], "relaxed_in": "r²SCAN+U (U = 2.5 eV on Fe and 1 eV on V)", "starting_structure": "a calculated one from the Materials Project"}, "values": {"filled_shells": {"Fe 3d": {"electrons_per_atom": 5.6, "centre_eV": -7.51, "lower_mark_eV": -9.6, "upper_mark_eV": -3.6}, "V 3d": {"electrons_per_atom": 3.4, "centre_eV": -0.81, "lower_mark_eV": -5.6, "upper_mark_eV": 0.0}, "Sb 5s": {"electrons_per_atom": 0.7, "centre_eV": -12.45, "lower_mark_eV": -13.4, "upper_mark_eV": -6.3}, "Sb 5p": {"electrons_per_atom": 1.1, "centre_eV": -9.24, "lower_mark_eV": -11.4, "upper_mark_eV": -5.4}, "P 3p": {"electrons_per_atom": 1.0, "centre_eV": -7.3, "lower_mark_eV": -9.4, "upper_mark_eV": -4.4}, "O 2p": {"electrons_per_atom": 5.0, "centre_eV": -5.11, "lower_mark_eV": -9.0, "upper_mark_eV": -2.7}}, "shares_within_0.3_eV_of_the_valence_band_top_percent": {"V 3d": 88, "O 2p": 7, "Fe 3d": 3, "the rest": 1}, "shares_within_0.3_eV_of_the_conduction_band_bottom_percent": {"Fe 3d": 88, "O 2p": 8, "V 3d": 2, "P 3p": 1, "the rest": 1}, "shares_of_the_highest_filled_state_percent": {"V 3d": 89, "O 2p": 8, "Fe 3d": 2, "the rest": 1}, "shares_of_the_lowest_empty_state_percent": {"Fe 3d": 91, "O 2p": 6, "the rest": 3}, "other_spins_edge_below_the_valence_band_top_eV": 0.27, "other_spins_edge_above_the_conduction_band_bottom_eV": 0.09, "top_and_bottom_have_opposite_spins": false}, "ground_state": {"method": "r²SCAN+U", "program": "our DFT code", "energy_above_hull_meV_per_atom": 65, "magnetic_order": "ferrimagnetic"}, "notes_on_the_results": {"notes": ["What a shell has below the lowest energy that is counted, as in the 2s bands of N, O and F, is left out, so its count can be short. That limit may run through a band here, so the marks and centres of Sb 5p may depend on it."]}, "run_times": {"this_property": ["Our DFT code, r²SCAN+U single point with density of states, with its SCF unconverged (36 atoms, 4×4×4 k-mesh, 8×8×8 k-mesh for the density of states, spin-polarised): 5.5 min on 16 vCPUs (AMD EPYC).", "Our DFT code, r²SCAN+U single point with density of states, 2 runs (36 atoms, 8×8×8 k-mesh for the density of states, spin-polarised): 6.1 min (6×6×6 k-mesh) and 7.6 min (4×4×4 k-mesh) on 32 vCPUs (AMD EPYC).", "Together these used 8.7 vCPU-hours."]}}